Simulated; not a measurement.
{"formula": "Zr2CoRh", "space_group": "P2_1/m", "property": "altermagnetism and spin splitting", "method": {"name": "r²SCAN", "program": "dft", "known_error": "Its classing of a given order agreed with a second analysis for all 137 antiferromagnets in our tests, so it is as sure as the calculated order and structure."}, "notes": ["The remaining notes are on the crystal's structure and ground state.", "r²SCAN puts the magnetic metals Cr, Fe and Co too low in energy beside many of their compounds, so one that has been made can seem unstable, most of all where that element is among its competing phases.", "r²SCAN can give a metal moments that are too large, or that the real one lacks, and can choose the wrong order."], "values": {"is_altermagnet": false, "largest_spin_moment_within_a_sphere_μB": 0.85}, "structure": {"cell": {"a": 5.223, "b": 4.331, "c": 6.076, "beta": 91.88}, "sites": [["Zr", "2e", 0.1397, 0.25, 0.31], ["Zr", "2e", 0.3547, 0.25, 0.8333], ["Co", "2e", 0.8364, 0.25, 0.9552], ["Rh", "2e", 0.671, 0.25, 0.4533]], "relaxed_in": "r²SCAN", "starting_structure": "a calculated one from the Open Quantum Materials Database"}, "ground_state": {"method": "r²SCAN", "program": "dft", "energy_above_hull_meV_per_atom": 69, "magnetic_order": "antiferromagnetic"}, "notes_on_the_results": {"notes": ["In the calculated order, spins are parallel out to 2.80 Å, and opposed in all of the Co–Co pairs at 4.18 Å and in none at 4.33 Å. The real crystal's pattern can be another.", "It isn't an altermagnet, since a translation takes one spin's atoms to the other's, which makes the two spins' bands the same at every k-point. None of the orders that were searched is one."]}}